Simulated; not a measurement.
{"formula": "C14H16CdI2N4O2", "space_group": "C2/c", "property": "electric field gradients and quadrupole couplings", "method": {"name": "r²SCAN+rVV10", "program": "dft", "known_error": "In our tests on 74 crystals, 83 quadrupole couplings of various elements lay typically 10% from the measured ones, and within 25% four times in five, though small ones can be far off."}, "notes": ["The gradients are for atoms at rest. Vzz is the tensor's principal value of largest size. A coupling is the size of eQVzz/h, for the isotope's tabulated quadrupole moment Q (Stone, IAEA, INDC(NDS)-0833, 2021). A site's number counts its element's sites in the structure's order.", "Spin–orbit coupling is left out, which can move the gradients at and beside I. In our tests it moved some heavy elements' by next to nothing, and Bi's in Bi₂Se₃ by over half.", "Our tests had no ²H, and no ¹⁴N in a molecule. Where water or a CH₃, NH₃ or NH₄ group turns, a measured coupling is an average, and can be far smaller.", "The remaining notes are on the crystal's structure and ground state.", "In a crystal of molecules, the gap in r²SCAN+rVV10 was typically 35 to 45% narrower than by G₀W₀ in our tests.", "With spin–orbit coupling a gap in r²SCAN+rVV10 is usually too narrow, so it needn't be nearer the real one than the gap without."], "caution": "Some of these results are doubtful; see the notes after them.", "values": {"sites": {"N1": {"Vzz_1e21_V_per_m2": -5.65, "asymmetry": 0.08, "isotope": "14N", "quadrupole_coupling_size_MHz": 2.79, "highest_NQR_line_MHz": 2.15}, "N2": {"Vzz_1e21_V_per_m2": -6.89, "asymmetry": 0.29, "isotope": "14N", "quadrupole_coupling_size_MHz": 3.41, "highest_NQR_line_MHz": 2.8}, "H1": {"Vzz_1e21_V_per_m2": 2.83, "asymmetry": 0.04, "isotope": "2H", "quadrupole_coupling_size_MHz": 0.195, "highest_NQR_line_MHz": 0.149}, "H2": {"Vzz_1e21_V_per_m2": 2.78, "asymmetry": 0.04, "isotope": "2H", "quadrupole_coupling_size_MHz": 0.192, "highest_NQR_line_MHz": 0.146}, "H3": {"Vzz_1e21_V_per_m2": 2.78, "asymmetry": 0.05, "isotope": "2H", "quadrupole_coupling_size_MHz": 0.192, "highest_NQR_line_MHz": 0.146}, "H4": {"Vzz_1e21_V_per_m2": 3.29, "asymmetry": 0.2, "isotope": "2H", "quadrupole_coupling_size_MHz": 0.227, "highest_NQR_line_MHz": 0.182}, "H5": {"Vzz_1e21_V_per_m2": 2.78, "asymmetry": 0.09, "isotope": "2H", "quadrupole_coupling_size_MHz": 0.192, "highest_NQR_line_MHz": 0.148}, "H6": {"Vzz_1e21_V_per_m2": 2.91, "asymmetry": 0.05, "isotope": "2H", "quadrupole_coupling_size_MHz": 0.201, "highest_NQR_line_MHz": 0.154}, "H7": {"Vzz_1e21_V_per_m2": 2.78, "asymmetry": 0.06, "isotope": "2H", "quadrupole_coupling_size_MHz": 0.192, "highest_NQR_line_MHz": 0.147}, "H8": {"Vzz_1e21_V_per_m2": 2.8, "asymmetry": 0.07, "isotope": "2H", "quadrupole_coupling_size_MHz": 0.193, "highest_NQR_line_MHz": 0.148}, "Cd": {"Vzz_1e21_V_per_m2": 4.44, "asymmetry": 0.57}, "C1": {"Vzz_1e21_V_per_m2": 0.95, "asymmetry": 0.44}, "C2": {"Vzz_1e21_V_per_m2": -3.35, "asymmetry": 0.64}, "C3": {"Vzz_1e21_V_per_m2": 3.7, "asymmetry": 0.79}, "C4": {"Vzz_1e21_V_per_m2": 3.18, "asymmetry": 0.78}, "C5": {"Vzz_1e21_V_per_m2": 2.5, "asymmetry": 0.44}, "C6": {"Vzz_1e21_V_per_m2": 3.0, "asymmetry": 0.84}, "C7": {"Vzz_1e21_V_per_m2": 2.19, "asymmetry": 0.3}, "O": {"Vzz_1e21_V_per_m2": -15.7, "asymmetry": 0.07, "isotope": "17O", "quadrupole_coupling_size_MHz": 9.71, "highest_NQR_line_MHz": 2.91}, "I": {"Vzz_1e21_V_per_m2": 36.6, "asymmetry": 0.16, "Vzz_axis": "towards a neighbouring Cd", "isotope": "127I", "quadrupole_coupling_size_MHz": 608, "highest_NQR_line_MHz": 182}}}, "structure": {"cell": {"a": 9.963, "b": 11.147, "c": 16.126, "beta": 92.17}, "sites": [["N", "8f", 0.0218, 0.0279, 0.1399], ["N", "8f", 0.0397, 0.2829, 0.9511], ["H", "8f", 0.001, 0.4505, 0.1249], ["H", "8f", 0.0748, 0.4371, 0.6882], ["H", "8f", 0.0992, 0.4293, 0.8385], ["H", "8f", 0.1153, 0.2685, 0.9116], ["H", "8f", 0.1579, 0.1048, 0.3289], ["H", "8f", 0.1571, 0.2615, 0.4359], ["H", "8f", 0.1997, 0.0387, 0.5955], ["H", "8f", 0.2118, 0.1065, 0.9813], ["Cd", "4e", 0, 0.9029, 0.25], ["C", "8f", -0.0013, 0.4541, 0.639], ["C", "8f", 0.0296, 0.2001, 0.0144], ["C", "8f", 0.0368, 0.3848, 0.5638], ["C", "8f", 0.0757, 0.1099, 0.3708], ["C", "8f", 0.0761, 0.1977, 0.431], ["C", "8f", 0.1226, 0.0293, 0.0868], ["C", "8f", 0.1297, 0.1119, 0.0236], ["O", "8f", 0.129, 0.4148, 0.5206], ["I", "8f", 0.2493, 0.1953, 0.7744]], "relaxed_in": "r²SCAN+rVV10", "starting_structure": "a measured one from the Crystallography Open Database"}, "ground_state": {"method": "r²SCAN+rVV10", "program": "dft", "energy_above_hull_meV_per_atom": 162, "magnetic_order": "none"}, "notes_on_the_results": {"notes": ["By Löwdin's projections, I's p orbital along the axis of Vzz holds 1.74 electrons, and the two across it 1.94 each on average. These counts move charge from anions to cations, so they compare only between sites with like neighbours, and to about 0.03 electron. In our tests an imbalance of under 0.2 electron followed the gradient poorly.", "Where the asymmetry is near 1, Vzz's sign and axis say little.", "The remaining notes are on the crystal's structure and ground state.", "Its volume ends 7% smaller than in the measured structure from which it began. The calculation leaves out thermal and zero-point expansion.", "The ground state's band edges weren't searched for again with spin–orbit coupling, so its gap with that may be too wide."]}, "run_times": {"this_property": ["r²SCAN+rVV10 single point with electric field gradients (78 atoms, 50 k-points): 34 s on 16 vCPUs (Intel Xeon).", "r²SCAN+rVV10 single point (78 atoms, 50 k-points): 60 s on 16 vCPUs (Intel Xeon).", "Together these used 25 vCPU-minutes."]}}